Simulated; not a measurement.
{"formula": "Hg2SnSiP4", "space_group": "I-4", "property": "surface energy and band edges", "of": {"face": "(1 0 1)", "terminations": ["half a plane of P, with Hg at 0.79 Å, P at 1.61 Å and Sn at 2.08 Å beneath it as cut", "half a plane of P, with Hg at 0.49 Å beneath it as cut"]}, "method": {"name": "r²SCAN on a slab, with HSE06 for the band edges that are marked so", "program": "dft", "known_error": "In our tests on ten faces, ionisation energies were on average 0.4 eV off in HSE06 and 0.8 in r²SCAN, and up to 1.1 and 1.7 too low (MgO), and seven faces' affinities 0.3 and 0.4 eV off on average, and up to 0.9 and 1.2; the surface energy is untested."}, "notes": ["The band edges given are the crystal's own.", "Broken Si–P bonds may be left dangling, and a face that rebonds can have a far lower energy and other band edges.", "The surface stress is rough: in our test on one face of a metal, it went from 0.8 to 1.9 N/m with the mesh and the thickness.", "The cut leaves half of one plane on each side, and a face that ends in a whole plane can have very different values.", "The cut breaks 8.3 Hg–P (2.55 to 2.58 Å), 1.4 Si–P (2.26 Å) and 1.4 Sn–P (2.52 Å) bonds per nm², for the two new faces together.", "The slab's two sides differ, so its energy and stress are their means, and any pair of numbers is in the order of the terminations.", "The slab is bare and stoichiometric. A learned potential (PET-OMat) chose its cut and starting positions, from which r²SCAN relaxed it, with its middle held. A reconstruction may have been missed.", "The values leave out spin–orbit coupling."], "caution": "Some of these results are doubtful; see the notes after them.", "values": {"mean_surface_energy_J_per_m2": 0.65, "ionisation_energy_eV": [4.87, 5.64], "electron_affinity_eV": [4.09, 4.86], "ionisation_energy_hse06_eV": [5.03, 5.92], "electron_affinity_hse06_eV": [3.85, 4.74], "work_function_eV": [4.29, 5.06], "mean_tensile_surface_stress_averaged_over_directions_N_per_m": 0.9, "outer_atoms_move_out_from_slab_middle_A": [{"P": -0.47}, {"P": 0.23}]}, "structure": {"cell": {"a": 5.782, "c": 11.119}, "sites": [["Hg", "2a", 0, 0, 0], ["Hg", "2c", 0, 0.5, 0.25], ["Sn", "2b", 0, 0, 0.5], ["Si", "2d", 0, 0.5, 0.75], ["P", "8g", 0.225, 0.2711, 0.6338]], "relaxed_in": "r²SCAN", "starting_structure": "a calculated one from the Open Quantum Materials Database", "slab": {"atoms": 64, "thickness_A": 20.5, "surface_cell": {"a": 6.9, "b": 10.7, "gamma": 101.1}}}, "ground_state": {"method": "r²SCAN", "program": "dft", "energy_above_hull_meV_per_atom": 16, "magnetic_order": "none"}, "notes_on_the_results": {"notes": ["Relaxing forms new P–P bonds of 2.25 Å.", "It moves P atoms by up to 1.5 Å, so the values are of a face that has rearranged, and may no longer end as it was cut.", "The slab has next to no gap, because its faces have states of their own or charge passes between them. Moments or a larger reconstruction could open a gap and lower the energy.", "HSE06 was run on a mesh that is coarse for a slab with no gap, so its band edges are less sure.", "Another cut of this face, which the learned potential puts about as low or lower, wasn't calculated to the end or failed a check.", "The remaining notes are on the crystal's structure and ground state.", "Without spin–orbit coupling, a narrow gap in r²SCAN of a compound of Sb, Te, Hg or Tl can be too wide as well as too narrow."]}, "run_times": {"this_property": ["The learned potential PET-OMat, first guess at the structure, which DFT may not use (8 atoms): 9 s on 4 vCPUs (AMD EPYC).", "The learned potential PET-OMat, screening and relaxations of candidate slabs, 4 runs (at most 128 atoms): from 65 s (1 face) to 5.5 min (14 faces) on 16 vCPUs (AMD EPYC), summing to 9.5 min.", "r²SCAN single point, 32 runs: from 17 s (16 atoms, 105 k-points) to 5.5 min (112 atoms, 24 k-points, cell with vacuum) on 16 vCPUs (AMD EPYC), summing to 37 min.", "r²SCAN single point, 5 runs: from 14 s (8 atoms, 225 k-points) to 29 s (8 atoms, 210 k-points) on 4 vCPUs (AMD EPYC), summing to 1.9 min.", "r²SCAN relaxation in a fixed cell, 8 runs (cell with vacuum): from 29 s (24 atoms, 16 k-points, 6 steps) to 2.6 min (80 atoms, 6 k-points, 12 steps) on 16 vCPUs (AMD EPYC), summing to 12 min.", "r²SCAN single point with band energies, 4 runs (cell with vacuum): from 73 s (40 atoms, 25 k-points, bands at 20 k-points) to 2.4 min (80 atoms, 12 k-points, bands at 14 k-points) on 16 vCPUs (AMD EPYC), summing to 8.0 min.", "r²SCAN single point with band energies, 2 runs (8 atoms, bands at 1 k-point): 8 s (75 k-points) and 9 s (5×5×5 k-mesh) on 4 vCPUs (AMD EPYC).", "HSE06 single point with band energies (8 atoms, 75 k-points, bands at 2 k-points): 27 s on 16 vCPUs (AMD EPYC).", "HSE06 single point, 3 runs (cell with vacuum): from 54 s (24 atoms, 9 k-points) to 3.2 min (48 atoms, 6 k-points) on 16 vCPUs (AMD EPYC), summing to 6.3 min.", "Together these used 20 vCPU-hours.", "These runs were for 8 cuts of its faces together."]}}